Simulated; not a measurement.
{"subject": "A step of wet etching: the Si–H bond of SiH(GeH₃)₂–H, attacked in water by peracetic acid with HF, as an oxidant, with 3 further water molecules", "context": "The cluster is a free molecule that stands for one site of SiGe, with no lattice to hold it. The etchant is met in mixtures of HF, H₂O₂ and acetic acid. Clusters and etchants are crossed systematically, so this needn't be a workable etch, and one step's rate isn't a film's etch rate.", "cluster_smiles": "[GeH3][SiH:1]([GeH3])[H:2]", "etchant_smiles": "[OH:3][O:4]C(C)=O.F", "numbered_atoms": "1 is the centre, 2 leaves it, and 3 or an atom like it attacks, and parts from 4. Protons on N, O, S and halogens are free to move, so the names are of the starting forms.", "total_charge": 0, "method": {"search": "A learned potential (OrbMol-v2), with a correction for the solvent that we fitted to DFT, searched at random for the complexes, intermediates and saddles, with protons passing directly or by way of the other molecules. It kept only paths on which the named etchant breaks the named bond, though a water may bind the centre too, and which leave the cluster's other bonds whole. So an attack by another of the molecules, on another bond or on a capping group may be faster. Most of that search ran on a quicker network that we taught to copy the potential, which then refined the lowest. All structures are closed shells, so no path by way of radicals, or of the solid's own electrons and holes, was searched.", "structures_and_vibrations": "B3LYP-D4 in PySCF, in a C-PCM continuum of water with SMD's radii (but at least 2 Å for metals), then converged the lowest candidates, followed each saddle downhill to both its ends by relaxations in short steps, and gave the vibrations, by differences of its forces. Its basis is def2-SVP on H to F, and def2-TZVP on heavier atoms without the main groups' f functions, with diffuse functions on N, chalcogens and halogens. Every structure, vibration and energy here is from DFT or beyond. ", "energies": "Final energies are single points by PySCF, in the def2-TZVPD basis with density fitting, in SMD's continuum of water at 25 °C, with SMD18's radii for Br and I and at least 2 Å for each metal. Elements past Kr have def2's scalar-relativistic core potentials, and there is no other relativity, no spin–orbit coupling and no counterpoise correction. The second continuum is C-PCM, with 1.2 times the van der Waals radii (1.32 Å for H, and at least 2.4 Å for metals) and no surface tensions. The values in a vacuum are on the same structures. There most ions with two or more negative charges don't bind their last electrons, which only the basis holds in. CCSD(T) is a composite estimate of its basis limit in a vacuum, with ωB97M-V's solvation energy added: Hartree–Fock in quadruple zeta, MP2's correlation extrapolated from triple and quadruple zeta (both by PySCF), and Psi4's DLPNO-CCSD(T) less its local MP2 in triple zeta, with its normal cut-offs, but for a tight one on pairs and looser ones on triples. The bases are jun-cc-pV(n+d)Z for H, B to F and Al to Cl, cc-pwCVnZ for the d block, and aug-cc-pwCVnZ less its highest diffuse shell for the heavier p block, with core potentials from Cu on. The d block's outer cores and the heavier p block's d shells are correlated, and other cores are frozen. On 14 small reactions of ours, the local approximation was 0.014 eV (0.6% of their mean size) from canonical CCSD(T) on average, and at most 0.04 eV (3%), and bound every complex a little too weakly.", "charges_and_bond_orders": "Charges, Wiberg's bond orders (both in intrinsic atomic orbitals) and frontier levels are ωB97M-V's in SMD. Atoms are numbered by their lines in that point's own structure, and angles are in degrees.", "free_energies": "A free energy adds to each method's energy the zero-point and thermal terms of a rigid rotor and harmonic oscillator, with Grimme's free-rotor entropy for soft modes, at 1 mol/L. Each state is the lowest arrangement that was found for it, with no symmetry number or entropy of conformers, so values are for one bond. Changes of conformer and of hydrogen bonds, the moves of protons away from an intermediate's centre or within the reactants' and products' complexes, and a metal's uptake of water are all taken to be fast.", "barriers_and_rates": "The barrier is the largest rise in free energy along the path, from the separate reactants, their complex, or any intermediate that is reached before that rise's top. B3LYP-D4, with estimated thermal terms, judges which minima off the path are so reached. But where such a minimum seemed deep enough to raise the barrier, and its way in lay within about 30 kJ/mol of that top, ωB97M-V at 25 °C settles it for all methods. Every method's barrier is along the path that is lowest by ωB97M-V, which needn't be its own lowest. Rates are Eyring's, with no tunnelling or recrossing. The continuum is that of pure water at 25 °C at every temperature, which is a rough stand-in for a hot or concentrated bath, and its own entropy is counted in the energy. Bringing molecules together costs a gas's entropy here, so a barrier from the separate reactants probably grows too fast with temperature, by roughly 15 kJ/mol in 100 K, and these rates give no reliable activation energy."}, "known_errors": "These calculations missed their check against measurements, in every method. On 31 measured rates of molecules in water, ωB97M-V's barriers are 13 kJ/mol (17%) off on average, which is over a hundredfold in rate. It orders 49 of 53 clearly different pairs of molecules' rates rightly, but its differences are about as far off as the measured ones are large. Against 19 etch rates of Si, Ge and their compounds, each taken as one site's barrier, it's 27 kJ/mol (30%) off, and orders only 16 of 21 clear pairs rightly, so it doesn't predict selectivities. Its 22 activation energies are 30 kJ/mol (51%) too low on average. No molecule tested an oxidation, fluoride's attack on Si, or any bond of Si or Ge but Si–O, and nothing tested HfO₂, ZrO₂, a low-k film or any III–V compound but AlN. For Si–Si and Si–H bonds, ωB97M-V's barriers are 4 kJ/mol (5%) off on average against five etch rates of silicon, in baths with no oxidant. In our oxidations by peroxides, ωB97M-V is on average 14 kJ/mol (about 12% of the barrier) above CCSD(T) at 100 highest saddles whose O–O is over 1.7 Å, by up to 49, but on average level with it at 292 shorter ones. So a barrier with a long O–O is probably too high, and its choice between two mechanisms with unlike O–O lengths is unreliable. The products' complex is the lowest oxidised form that was found, which may lie further steps beyond the last saddle. In our own tests, three new searches in place of the one, with an earlier and less thorough way of following them up, moved 102 barriers by 4 kJ/mol (6%) on average, 13 of them by over 10, and by at most 26. Converging and vibrating the structures again in a triple-zeta basis on every atom moved 21 smaller cases' barriers by 1.2 kJ/mol (1.4%) on average, and by at most 4. The forces leave out the grid's response. Adding it, on a finer grid, moved 34 structures' free energies by 0.3 kJ/mol on average (0.4% of a typical barrier), and by at most 3.", "separate_reactants": {"about": "The zero of every level is the cluster alone at 1 mol/L, and the etchant together with its waters at 1 mol/L, each in the continuum. That leaves out the coming together of C₂H₄O₃ and HF from a dilute bath, whose free energy is +7 kJ/mol by ωB97M-V at 1 mol/L, from three waters round each.", "cluster": {"centre": "Si2", "centre's_charge": 0.28, "centre's_neighbours": [{"atoms": "Si2–H7", "group": "H, which leaves", "length_ang": 1.488, "bond_order": 0.96, "charge": -0.12}, {"atoms": "Si2–Ge1", "group": "GeH₃", "length_ang": 2.391, "bond_order": 1.0, "charge": 0.23, "angle_from_the_leaving_atom": 110}, {"atoms": "Si2–Ge3", "group": "GeH₃", "length_ang": 2.39, "bond_order": 1.0, "charge": 0.23, "angle_from_the_leaving_atom": 110}, {"atoms": "Si2–H8", "group": "H", "length_ang": 1.488, "bond_order": 0.96, "charge": -0.12, "angle_from_the_leaving_atom": 108}], "highest_filled_eV": -9.557, "lowest_empty_eV": 1.316}, "etchant_with_its_waters": {"molecules": "C₂H₄O₃ + HF + 3 H₂O", "highest_filled_eV": -11.069}}, "mechanism": "oxidation in one step", "lowest_path_found": [{"point": "the reactants' complex", "molecules": "C₂H₄O₃ + Ge₂SiH₈ + F⁻ + H₃O⁺ + 2 H₂O", "free_energy_at_25_C_kJ_per_mol": {"ωB97M-V": 28.5, "PBE0-D3(BJ)": 22.5, "r²SCAN-D4": 27.1, "LC-ωPBE-D3(BJ)": 21.7}, "energy_without_thermal_terms_by_ωB97M-V_kJ_per_mol": -25.3, "centre": "Si2", "centre's_charge": 0.28, "centre's_neighbours": [{"atoms": "Si2–H4", "group": "H, which leaves", "length_ang": 1.489, "bond_order": 0.96, "charge": -0.11}, {"atoms": "Si2–Ge1", "group": "GeH₃", "length_ang": 2.389, "bond_order": 1.0, "charge": 0.22, "angle_from_the_leaving_atom": 109}, {"atoms": "Si2–Ge3", "group": "GeH₃", "length_ang": 2.391, "bond_order": 1.0, "charge": 0.24, "angle_from_the_leaving_atom": 108}, {"atoms": "Si2–H17", "group": "H", "length_ang": 1.487, "bond_order": 0.96, "charge": -0.12, "angle_from_the_leaving_atom": 108}]}, {"point": "saddle 1", "what": "Between the two ends of its descents, Si2–O5 forms, H4–O5 forms, Si2–H4 breaks, O5–O6 breaks, H25 moves from O5 to O11, H26 moves from O11 to F10, H28 moves from F10 to O12 and H29 moves from O12 to O9.", "unstable_mode_per_cm": "596i", "that_mode_mostly_changes": ["H4–O5", "O5–O6"], "free_energy_at_25_C_kJ_per_mol": {"ωB97M-V": 142.2, "PBE0-D3(BJ)": 118.3, "r²SCAN-D4": 87.7, "LC-ωPBE-D3(BJ)": 158.1}, "energy_without_thermal_terms_by_ωB97M-V_kJ_per_mol": 97.9, "centre": "Si2", "centre's_charge": 0.59, "centre's_neighbours": [{"atoms": "Si2–H4", "group": "H, which leaves", "length_ang": 1.558, "bond_order": 0.65, "charge": -0.11}, {"atoms": "Si2–Ge1", "group": "GeH₃", "length_ang": 2.474, "bond_order": 0.82, "charge": 0.1, "angle_from_the_leaving_atom": 89}, {"atoms": "Si2–Ge3", "group": "GeH₃", "length_ang": 2.393, "bond_order": 0.95, "charge": 0.18, "angle_from_the_leaving_atom": 120}, {"atoms": "Si2–O5", "group": "O(O)", "length_ang": 1.811, "bond_order": 0.45, "charge": -0.53, "hydrogen_bonds_accepted": 1, "angle_from_the_leaving_atom": 62}, {"atoms": "Si2–H17", "group": "H", "length_ang": 1.493, "bond_order": 0.89, "charge": -0.17, "angle_from_the_leaving_atom": 126}], "other_changing_bonds": [{"atoms": "H4–O5", "length_ang": 1.756, "bond_order": 0.19}, {"atoms": "O5–O6", "length_ang": 1.684, "bond_order": 0.67}, {"atoms": "O9–H29", "length_ang": 1.525, "bond_order": 0.18}, {"atoms": "F10–H26", "length_ang": 1.079, "bond_order": 0.47}, {"atoms": "O11–H26", "length_ang": 1.289, "bond_order": 0.35}, {"atoms": "O12–H29", "length_ang": 1.028, "bond_order": 0.64}]}, {"point": "the products' complex", "molecules": "Ge₂SiH₈O + C₂H₄O₂ + HF + 3 H₂O", "free_energy_at_25_C_kJ_per_mol": {"ωB97M-V": -391.8, "PBE0-D3(BJ)": -393.5, "r²SCAN-D4": -387.1, "LC-ωPBE-D3(BJ)": -398.0}, "energy_without_thermal_terms_by_ωB97M-V_kJ_per_mol": -450.6, "centre": "Si2", "centre's_charge": 0.76, "centre's_neighbours": [{"atoms": "Si2–H4", "group": "H(O), which leaves", "length_ang": 2.299, "bond_order": 0, "charge": 0.38}, {"atoms": "Si2–Ge1", "group": "GeH₃", "length_ang": 2.395, "bond_order": 0.96, "charge": 0.19}, {"atoms": "Si2–Ge3", "group": "GeH₃", "length_ang": 2.397, "bond_order": 0.95, "charge": 0.17}, {"atoms": "Si2–O5", "group": "OH", "length_ang": 1.672, "bond_order": 0.74, "charge": -0.89, "hydrogen_bonds_accepted": 1}, {"atoms": "Si2–H17", "group": "H", "length_ang": 1.486, "bond_order": 0.93, "charge": -0.14}]}], "barrier": {"at_25_C_kJ_per_mol": {"ωB97M-V": 142.2, "PBE0-D3(BJ)": 118.3, "r²SCAN-D4": 87.7, "LC-ωPBE-D3(BJ)": 158.1, "ωB97M-V in C-PCM": 145.1}, "range_over_the_methods_kJ_per_mol": 70.4, "that_range_as_percent_of_ωB97M-V's_barrier": 50, "by_ωB97M-V_it_runs": "from the separate reactants to saddle 1", "its_parts_by_ωB97M-V_kJ_per_mol": {"energy_in_a_vacuum": 100.6, "the_continuum": -2.7, "zero_point_energy": -6.8, "thermal_enthalpy": 1.4, "minus_T_times_entropy": 49.7}, "the_same_rise_by_the_structures'_B3LYP-D4_kJ_per_mol": 120.2}, "rates": [{"celsius": 25, "barrier_by_ωB97M-V_kJ_per_mol": 142.2, "log10_of_the_rate_per_second_with_1_mol_per_L_of_etchant_with_its_parts_together": {"ωB97M-V": -12.1, "PBE0-D3(BJ)": -7.9, "r²SCAN-D4": -2.6, "LC-ωPBE-D3(BJ)": -14.9, "ωB97M-V in C-PCM": -12.6}}, {"celsius": 80, "barrier_by_ωB97M-V_kJ_per_mol": 152.2, "log10_of_the_rate_per_second_with_1_mol_per_L_of_etchant_with_its_parts_together": {"ωB97M-V": -9.6, "PBE0-D3(BJ)": -6.1, "r²SCAN-D4": -1.6, "LC-ωPBE-D3(BJ)": -12.0, "ωB97M-V in C-PCM": -10.1}}], "net_reaction": {"about": "That bond's reaction with the neutral reagent, between separate molecules in the continuum with no explicit water, each at 1 mol/L but for water, which is pure. The path's own products may differ from these, as by taking up water. Against eight measured equilibria, ωB97M-V's net reactions are 28 kJ/mol (109%) too favourable for the four in which HF replaces a borate's OH, and 6 (47%) off on average for the rest.", "smiles": "CC(=O)OO + [GeH3][SiH2][GeH3] >> CC(=O)O + O[SiH]([GeH3])[GeH3]", "free_energy_at_25_C_kJ_per_mol": {"ωB97M-V": -405.0, "PBE0-D3(BJ)": -396.4, "r²SCAN-D4": -392.0, "LC-ωPBE-D3(BJ)": -406.4, "CCSD(T)": -413.6}, "energy_without_thermal_terms_by_ωB97M-V_kJ_per_mol": -413.1}, "other_saddles_or_held_points": {"about": "These are the structures' own B3LYP-D4 energies, with no thermal terms, above the reactants' complex. None is on the paths above.", "list": [{"between": ["the reactants' complex", "an adduct"], "is_a_saddle": true, "energy_kJ_per_mol": 73.9, "changing_bonds_ang": ["Si–O 2.12", "O–H 1.55", "F–H 1.07", "O–H 1.02", "O–H 1.30", "O–H 1.41", "O–H 1.07"]}, {"between": ["the reactants' complex", "the products' complex"], "is_a_saddle": true, "energy_kJ_per_mol": 78.5, "changing_bonds_ang": ["Si–H 1.59", "Si–O 2.89", "O–O 1.77"]}]}, "starts_in_the_search": 7104, "series": ["Si–H, with H or GeH₃ on the centre, in which what changes is the number of GeH₃ groups on the centre", "MH–H with two M′H₃ groups, in which what changes is the elements M and M′", "SiH(GeH₃)₂–H with each etchant"], "structures_ang": {"the separate cluster": ["Ge -1.961 -0.333 0.190", "Si 0.163 0.576 0.803", "Ge 1.845 -0.081 -0.761", "H -2.370 0.162 -1.212", "H -1.897 -1.874 0.157", "H -3.062 0.081 1.189", "H 0.534 0.108 2.167", "H 0.075 2.062 0.844", "H 1.973 -1.617 -0.805", "H 3.225 0.506 -0.394", "H 1.476 0.410 -2.177"], "the reactants' complex": ["Ge 0.845 0.813 -1.668", "Si -1.339 1.755 -1.444", "Ge -1.531 3.117 0.512", "H -1.617 2.607 -2.633", "O 0.541 -3.334 0.832", "O 0.407 -3.217 -0.587", "C -0.728 -2.592 -0.963", "C -0.873 -2.608 -2.453", "O -1.523 -2.109 -0.181", "F 2.531 -1.902 1.400", "O 1.450 -0.121 2.520", "O -1.077 -0.610 2.123", "O 2.153 2.262 1.611", "H 1.100 -0.258 -0.595", "H 1.912 1.919 -1.510", "H 1.034 0.169 -3.057", "H -2.363 0.678 -1.410", "H -1.586 2.269 1.799", "H -2.809 3.982 0.465", "H -0.317 4.063 0.631", "H 1.991 -0.934 1.982", "H 0.060 -2.891 -2.955", "H -1.659 -3.337 -2.708", "H -1.203 -1.614 -2.783", "H 1.365 -2.764 1.017", "H 1.698 0.775 2.138", "H 0.460 -0.269 2.355", "H -1.192 -1.187 1.335", "H -1.555 0.208 1.912", "H 2.412 2.237 0.675", "H 1.414 2.892 1.639"], "saddle 1": ["Ge -2.523 -1.259 2.404", "Si -1.150 -0.890 0.380", "Ge -1.533 -2.976 -0.727", "H 0.095 -0.729 1.303", "O 0.411 -0.388 -0.391", "O 0.468 -0.148 -2.057", "C 0.658 1.094 -2.379", "C 0.638 1.340 -3.868", "O 0.835 2.027 -1.582", "F 3.198 0.812 1.678", "O 2.913 -0.976 0.156", "O 1.304 2.365 0.889", "O -0.804 2.341 2.353", "H -2.377 -0.107 3.447", "H -4.057 -1.372 2.155", "H -2.147 -2.542 3.200", "H -1.969 0.221 -0.189", "H -0.892 -4.143 0.061", "H -3.045 -3.292 -0.829", "H -0.955 -3.033 -2.162", "H -1.603 2.439 1.810", "H 1.551 1.887 -4.146", "H -0.228 1.982 -4.094", "H 0.565 0.407 -4.440", "H 1.944 -0.869 -0.088", "H 3.108 -0.034 1.013", "H 2.993 -1.845 0.583", "H 2.022 1.755 1.237", "H 1.079 2.099 -0.079", "H 0.466 2.289 1.474", "H -0.966 1.545 2.887"], "the products' complex": ["Ge 2.083 -3.809 0.835", "Si 0.231 -2.341 1.227", "Ge 0.982 -0.350 2.331", "H 0.050 -1.617 -0.947", "O -0.534 -1.973 -0.213", "O 0.223 2.536 -0.687", "C -0.516 2.644 0.401", "C 0.087 3.529 1.451", "O -1.599 2.077 0.535", "F -3.026 0.047 -2.678", "O 0.988 -0.986 -2.143", "O -0.595 1.173 -2.794", "O -2.598 -0.264 -0.372", "H 3.153 -3.107 -0.029", "H 2.743 -4.216 2.170", "H 1.647 -5.096 0.100", "H -0.795 -3.024 2.057", "H 1.813 0.512 1.358", "H -0.189 0.509 2.850", "H 1.881 -0.707 3.534", "H -1.862 -0.929 -0.283", "H -0.523 3.517 2.361", "H 1.110 3.192 1.673", "H 0.156 4.557 1.059", "H -0.205 1.988 -1.416", "H 0.491 -0.185 -2.436", "H 1.817 -0.648 -1.771", "H -0.431 1.675 -3.608", "H -1.512 0.818 -2.868", "H -2.859 -0.118 -1.627", "H -2.212 0.597 -0.067"]}, "run_times": ["search by a learned potential (OrbMol-v2) plus a model of solvation (31 atoms): 673 s on 32 vCPUs (AMD EPYC).", "convergence of saddles, with the descents to their ends, by B3LYP-D4 in C-PCM water, in PySCF, 3 runs (31 atoms): 883 to 1,780 s each on 16 vCPUs (AMD EPYC, Intel Xeon).", "relaxation of the lowest candidates by B3LYP-D4 in C-PCM water, in PySCF, 3 runs (31 atoms): 605 to 1,204 s each on 16 vCPUs (AMD EPYC, Intel Xeon).", "vibrations by B3LYP-D4 in C-PCM water, in PySCF, 5 runs (31 atoms): 501 to 1,170 s each on 32 vCPUs (AMD EPYC, Intel Xeon).", "def2-TZVPD single points in PySCF, in four functionals in SMD water, and in ωB97M-V also in C-PCM and a vacuum, 5 runs (31 atoms): 727 to 1,365 s each on 8 vCPUs (AMD EPYC, Intel Xeon).", "search by a learned potential (OrbMol-v2) plus a model of solvation, 3 runs (11 to 20 atoms): 15 to 1,059 s each on 16 vCPUs (AMD EPYC, Intel Xeon).", "relaxation of the lowest candidates by B3LYP-D4 in C-PCM water, in PySCF, 5 runs (8 to 20 atoms): 30 to 468 s each on 4 vCPUs (AMD EPYC).", "vibrations by B3LYP-D4 in C-PCM water, in PySCF, 4 runs (8 to 12 atoms): 50 to 295 s each on 4 vCPUs (AMD EPYC).", "vibrations by B3LYP-D4 in C-PCM water, in PySCF (20 atoms): 291 s on 16 vCPUs (AMD EPYC).", "search by a learned potential (OrbMol-v2) plus a model of solvation, 2 runs (8 to 9 atoms): 22 to 279 s each on 4 vCPUs (AMD EPYC).", "def2-TZVPD single points in PySCF, in four functionals in SMD water, and in ωB97M-V also in C-PCM and a vacuum, 5 runs (8 to 20 atoms): 44 to 372 s each on 4 vCPUs (AMD EPYC, Intel Xeon)."]}